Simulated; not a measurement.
{"formula": "GeTe", "space_group": "Pmmn", "property": "Seebeck coefficient against doping and temperature", "of": {"carriers": "electrons"}, "method": {"name": "Boltzmann equation at a constant relaxation time, on r²SCAN's bands with spin–orbit coupling and without rVV10", "program": "The DFT code and BoltzTraP2 26.3.1", "known_error": "In our tests on 18 doped crystals with gaps under 1 eV in r²SCAN, it missed 76 measured coefficients by 24 μV/K in the median, and nine in ten by under 100."}, "notes": ["BoltzTraP2 interpolated the bands from 836 k-points that symmetry leaves distinct, and misses further points near the edges by about 14 meV.", "The undoped values hang on the gap, and the coefficient above all on the assumption that electrons and holes have the same relaxation time. At 300 K they hold only for a perfect crystal, since a real one's defects can outnumber so few carriers.", "Each mass is that of one parabolic band with as many electrons and the same conductivity or Seebeck coefficient. Those are of the electrons alone, and count the undoped crystal's own among them.", "The values without an axis are for grains of all orientations side by side.", "While one sign of carrier conducts, the coefficient depends on how the relaxation time changes with energy, and not on its length. The second set of values has scattering in proportion to the density of states, which in doped crystals missed measurements by more, nearly always falling short, and sometimes had the wrong sign.", "Doping only moves the Fermi level in the static crystal's bands, which is crude at 10²¹ per cm³. Phonon drag and polarons are left out, and whether the crystal can be so doped or so heated isn't calculated."], "caution": "Some of these results are doubtful; see the notes after them.", "values": {"seebeck_coefficient_microvolt_per_K": null}, "structure": {"origin_choice": 2, "cell": {"a": 4.188, "b": 5.954, "c": 4.285}, "sites": [["Ge", "2a", 0.25, 0.25, 0.1928], ["Te", "2b", 0.25, 0.75, 0.2515]], "relaxed_in": "r²SCAN+rVV10", "starting_structure": "a calculated one from the Alexandria database"}, "ground_state": {"method": "r²SCAN+rVV10", "program": "dft", "energy_above_hull_meV_per_atom": 46, "magnetic_order": "none"}, "notes_on_the_results": {"notes": ["The interpolation misses further points near the edges by about 15 meV, which is more than our check allows. So the figures are only a guide, and aren't counted as this crystal's values.", "The undoped crystal's own electrons and holes change the coefficient by 10 μV/K or more up to 10¹⁸ per cm³ at 300 K, up to 10¹⁹ at 600 K and up to 10²⁰ at 900 K, and the second set's often at heavier doping and lower temperature too. Those values, of which some even have their sign reversed, hang on the gap, and on giving electrons and holes the same relaxation time. r²SCAN usually makes a gap too narrow.", "The bands have a gap of 0.20 eV, against a gap of 0.23 eV without spin–orbit coupling.", "Within 0.3 eV of their bottom, the conduction bands have minima at a point near k = (0.02, 0.43, 0.5) (4 valleys), at the zone-boundary point k = (0.5, 0.5, 0) (one valley, shared by 2 bands), at a point near k = (0.49, 0.37, 0) (2 valleys, 0.21 eV higher), at a point near k = (0.06, 0.5, 0.5) (2 valleys, 0.23 eV higher) and further off at other points. Here k is in the reciprocal axes of the conventional cell. Valleys with a barrier of under 15 meV between them count as one.", "The highest power factor is sought among the dopings of 10¹⁷ to 10²¹ per cm³ that give the coefficient the carriers' own sign, and leave the Fermi level within 0.5 eV of the gap. At 300, 600 and 900 K it is still rising at one of those limits. At 300 K its coefficient is under 100 μV/K in size, so the carriers' own conduction of heat would leave a poor thermoelectric.", "The remaining notes are on the crystal's structure and ground state.", "The crystal lies 46 meV per atom above another structure of this formula, one from Alexandria in space group R-3m, whose strongest bonds, judged by their lengths, form layers.", "Another structure of this formula, one from the Materials Project in space group R3m, lies 21 meV per atom below the crystal.", "In r²SCAN+rVV10, a gap as narrow as this crystal's is often half the real one, or less."]}, "run_times": {"this_property": ["r²SCAN single point, 2 runs (4 atoms): 5 s (90 k-points) and 6 s (350 k-points) on 4 vCPUs (AMD EPYC).", "r²SCAN single point with band energies, 6 runs (4 atoms, 216 k-points): from 7 s (bands at 39 k-points) to 13 s (bands at 217 k-points) on 4 vCPUs (AMD EPYC), summing to 54 s.", "r²SCAN+SOC single point with band energies, 4 runs (4 atoms, 200 k-points): from 5 s (bands at 72 k-points) to 20 s (bands at 256 k-points) on 16 vCPUs, summing to 48 s.", "BoltzTraP2, band interpolation and Boltzmann transport (4 atoms, 8 bands, 836 irreducible k-points): 45 s on 4 vCPUs (Intel Xeon).", "BoltzTraP2, band interpolation and search for valleys (4 atoms, 8 bands, 836 irreducible k-points): 37 s on 4 vCPUs (Intel Xeon).", "Together these used 23 vCPU-minutes."]}}